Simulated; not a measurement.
{"material": "amorphous AlLaO₃ on GaN", "family": "amorphous insulators on GaN and silicon carbide", "design": {"channel": "GaN", "host": "Al", "guest": "La", "share": 0.5, "nitrogen": 0}, "what": "one periodic stack of amorphous AlLaO₃ and GaN(0001), with two interfaces", "formula": "Al22Ga120La22H18N120O75", "method": "Quenched from the melt with the learned potential PET-MAD, and partly relaxed in r²SCAN with the channel's inner planes held. The barriers use this stack's line-up, HSE06 edges for the channel, and dielectric-dependent PBE0 edges for the vibrating glass. The channel is two mirrored halves, whose backs are capped with hydrogen and face each other across a gap.", "check_against_measurements": {"summary": "Barriers for holes were compared with 18 photoemission values from three groups, mostly of simple oxides on GaN. A change of insulator within one group's values was 0.63 eV off, against 1.03 eV for predicting no change, but among the metal oxides alone it was hardly better than predicting no change. Barriers for electrons failed the same check (1.6 eV off, no better than no change), and oxynitrides, the interface's own dipole and the other properties are unchecked.", "properties": {"barrier for holes": {"bar": "missed, with an error in a change of 0.63 eV, where 0.5 was allowed and predicting no change gives 1.03", "least_change_taken_as_resolved": "0.65 eV"}}, "failed": {"barrier for electrons": "an error in a change of 1.63 eV, against a bar of 0.50 and 1.60 for predicting no change"}}, "known_limit": "Against 12 measured cases on GaN and SiC, ten of this method's conduction edges were within about 0.8 eV, as often high as low. MgO's was about 3 eV too low, and that of an oxide of Al and Ti 1.5 eV too high. So a change in the barrier for electrons between insulators was no better than predicting none.", "caveats": ["By our own rule, a cell is partly crystallised if its cations' strongest Bragg peak is over half a perfect crystal's. Glassy ones have 0.15 to 0.4 of it, and some lie between.", "The hybrid's gaps of these glasses can miss those of real films by about 2 eV either way. Silica's is 9.9 eV against a measured 8.9 (Afanas'ev and Stesmans, 2000), and MgO's barriers on GaN are 2.3 eV for holes and 0.1 for electrons, against a measured 1.2 and 2.8 (Supardan and colleagues, 2019)."], "against_photoemission": "This very pair wasn't compared. In the check's Al₂O₃ on GaN, the insulator's conduction edge over the channel's valence edge is 0.13 eV above the median of 3 series of measurements (whose values span 0.8 eV), and the barrier for holes is within 0.1 eV of the median of 2 series of measurements (whose values span 0.8 eV). In the check's Al₀.₆₄Ti₀.₃₆O₁.₆₈ on GaN, the insulator's conduction edge over the channel's valence edge is 1.55 eV above one group's measured value, and the barrier for holes is 0.66 eV above one group's measured value. In the check's La₂O₃ on GaN, the barrier for holes is 0.97 eV below one group's measured value. This design may miss by another amount.", "quench_ps": 13.8, "partly_crystallised": false, "strongest_bragg_peak_of_the_cations": 0.214, "barriers_ev": {"electrons": 2.375, "holes": 0.624}, "r2scan_gap_at_one_k_point_ev": 2.249, "largest_force_left_ev_angstrom": 0.114, "structure_from_learned_potential": {"lattice_angstrom": [[9.567, 5.524, 0.0], [-9.567, 5.524, 0.0], [0.0, 0.0, 46.72]], "sites_fractional": [["Ga", 0.9986, 0.5027, 0.6007], ["Ga", 0.1654, 0.8301, 0.6029], ["Ga", 0.0006, 0.9993, 0.5986], ["Ga", 0.1669, 0.3335, 0.598], ["Ga", 0.3306, 0.6658, 0.5987], ["Ga", 0.3354, 0.1647, 0.5997], ["Ga", 0.4984, 0.4994, 0.5987], ["Ga", 0.6671, 0.8307, 0.603], ["Ga", 0.5043, 0.9957, 0.6007], ["Ga", 0.6621, 0.3274, 0.5993], ["Ga", 0.8302, 0.6645, 0.6018], ["Ga", 0.8353, 0.1673, 0.5969], ["N", 0.1636, 0.6667, 0.5868], ["N", 0.3348, 0.9963, 0.5884], ["N", 0.1685, 0.166, 0.5864], ["N", 0.3315, 0.4991, 0.5853], ["N", 0.5015, 0.8292, 0.5867], ["N", 0.499, 0.3317, 0.5865], ["N", 0.6668, 0.6672, 0.5873], ["N", 0.8333, 0.9978, 0.5868], ["N", 0.6657, 0.1641, 0.5854], ["N", 0.8281, 0.4979, 0.5871], ["N", 0.9992, 0.831, 0.5872], ["N", 0.0018, 0.3363, 0.5863], ["Ga", 0.166, 0.667, 0.545], ["Ga", 0.3332, 0.9985, 0.5456], ["Ga", 0.1671, 0.1665, 0.5444], ["Ga", 0.3334, 0.5003, 0.5441], ["Ga", 0.5009, 0.8329, 0.545], ["Ga", 0.5001, 0.3332, 0.5445], ["Ga", 0.6675, 0.6677, 0.5453], ["Ga", 0.8327, 0.9985, 0.5447], ["Ga", 0.6657, 0.1661, 0.5441], ["Ga", 0.8327, 0.5002, 0.5452], ["Ga", 0.0001, 0.8322, 0.5453], ["Ga", 0.0006, 0.3346, 0.5443], ["N", 0.0, 0.5, 0.5313], ["N", 0.1667, 0.8333, 0.5313], ["N", 0.0, 0.0, 0.5313], ["N", 0.1667, 0.3333, 0.5313], ["N", 0.3333, 0.6667, 0.5313], ["N", 0.3333, 0.1667, 0.5313], ["N", 0.5, 0.5, 0.5313], ["N", 0.6667, 0.8333, 0.5313], ["N", 0.5, 0.0, 0.5313], ["N", 0.6667, 0.3333, 0.5313], ["N", 0.8333, 0.6667, 0.5313], ["N", 0.8333, 0.1667, 0.5313], ["Ga", 0.0, 0.5, 0.4894], ["Ga", 0.1667, 0.8333, 0.4894], ["Ga", 0.0, 0.0, 0.4894], ["Ga", 0.1667, 0.3333, 0.4894], ["Ga", 0.3333, 0.6667, 0.4894], ["Ga", 0.3333, 0.1667, 0.4894], ["Ga", 0.5, 0.5, 0.4894], ["Ga", 0.6667, 0.8333, 0.4894], ["Ga", 0.5, 0.0, 0.4894], ["Ga", 0.6667, 0.3333, 0.4894], ["Ga", 0.8333, 0.6667, 0.4894], ["Ga", 0.8333, 0.1667, 0.4894], ["N", 0.1667, 0.6667, 0.4757], ["N", 0.3333, 1.0, 0.4757], ["N", 0.1667, 0.1667, 0.4757], ["N", 0.3333, 0.5, 0.4757], ["N", 0.5, 0.8333, 0.4757], ["N", 0.5, 0.3333, 0.4757], ["N", 0.6667, 0.6667, 0.4757], ["N", 0.8333, 1.0, 0.4757], ["N", 0.6667, 0.1667, 0.4757], ["N", 0.8333, 0.5, 0.4757], ["N", 0.0, 0.8333, 0.4757], ["N", 1.0, 0.3333, 0.4757], ["Ga", 0.1667, 0.6667, 0.4338], ["Ga", 0.3333, 1.0, 0.4338], ["Ga", 0.1667, 0.1667, 0.4338], ["Ga", 0.3333, 0.5, 0.4338], ["Ga", 0.5, 0.8333, 0.4338], ["Ga", 0.5, 0.3333, 0.4338], ["Ga", 0.6667, 0.6667, 0.4338], ["Ga", 0.8333, 1.0, 0.4338], ["Ga", 0.6667, 0.1667, 0.4338], ["Ga", 0.8333, 0.5, 0.4338], ["Ga", 0.0, 0.8333, 0.4338], ["Ga", 1.0, 0.3333, 0.4338], ["N", 0.0, 0.5, 0.4201], ["N", 0.1667, 0.8333, 0.4201], ["N", 0.0, 0.0, 0.4201], ["N", 0.1667, 0.3333, 0.4201], ["N", 0.3333, 0.6667, 0.4201], ["N", 0.3333, 0.1667, 0.4201], ["N", 0.5, 0.5, 0.4201], ["N", 0.6667, 0.8333, 0.4201], ["N", 0.5, 0.0, 0.4201], ["N", 0.6667, 0.3333, 0.4201], ["N", 0.8333, 0.6667, 0.4201], ["N", 0.8333, 0.1667, 0.4201], ["Ga", 0.0, 0.5, 0.3782], ["Ga", 0.1667, 0.8333, 0.3782], ["Ga", 0.0, 0.0, 0.3782], ["Ga", 0.1667, 0.3333, 0.3782], ["Ga", 0.3333, 0.6667, 0.3782], ["Ga", 0.3333, 0.1667, 0.3782], ["Ga", 0.5, 0.5, 0.3782], ["Ga", 0.6667, 0.8333, 0.3782], ["Ga", 0.5, 0.0, 0.3782], ["Ga", 0.6667, 0.3333, 0.3782], ["Ga", 0.8333, 0.6667, 0.3782], ["Ga", 0.8333, 0.1667, 0.3782], ["N", 0.1667, 0.6667, 0.3645], ["N", 0.3333, 1.0, 0.3645], ["N", 0.1667, 0.1667, 0.3645], ["N", 0.3333, 0.5, 0.3645], ["N", 0.5, 0.8333, 0.3645], ["N", 0.5, 0.3333, 0.3645], ["N", 0.6667, 0.6667, 0.3645], ["N", 0.8333, 1.0, 0.3645], ["N", 0.6667, 0.1667, 0.3645], ["N", 0.8333, 0.5, 0.3645], ["N", 0.0, 0.8333, 0.3645], ["N", 1.0, 0.3333, 0.3645], ["H", 0.3333, 1.0, 0.3427], ["H", 0.1667, 0.1667, 0.3427], ["H", 0.3333, 0.5, 0.3427], ["H", 0.5, 0.8333, 0.3427], ["H", 0.6667, 0.6667, 0.3427], ["H", 0.6667, 0.1667, 0.3427], ["H", 0.8333, 0.5, 0.3427], ["H", 0.0, 0.8333, 0.3427], ["H", 1.0, 0.3333, 0.3427], ["Ga", 0.0032, 0.501, 0.0032], ["Ga", 0.1663, 0.836, 0.9968], ["Ga", 0.9956, 0.9969, 0.9987], ["Ga", 0.1714, 0.334, 0.0033], ["Ga", 0.3348, 0.6703, 0.9996], ["Ga", 0.3399, 0.166, 0.0004], ["Ga", 0.5015, 0.4994, 0.003], ["Ga", 0.668, 0.8306, 0.0001], ["Ga", 0.5024, 0.0004, 0.9987], ["Ga", 0.6664, 0.3301, 0.0035], ["Ga", 0.8352, 0.6645, 0.0025], ["Ga", 0.8361, 0.1671, 0.0003], ["N", 0.1687, 0.6707, 0.0131], ["N", 0.3346, 0.9974, 0.0133], ["N", 0.1688, 0.1636, 0.0127], ["N", 0.3361, 0.5035, 0.0148], ["N", 0.5027, 0.8346, 0.0128], ["N", 0.5013, 0.3336, 0.0151], ["N", 0.6689, 0.6657, 0.0149], ["N", 0.832, 0.9991, 0.0137], ["N", 0.6688, 0.164, 0.0142], ["N", 0.8346, 0.498, 0.0152], ["N", 0.0004, 0.8333, 0.0132], ["N", 0.0032, 0.3331, 0.0149], ["Ga", 0.1678, 0.6686, 0.0554], ["Ga", 0.3334, 0.9989, 0.0551], ["Ga", 0.1668, 0.1652, 0.0554], ["Ga", 0.3338, 0.5013, 0.0564], ["Ga", 0.5006, 0.834, 0.0552], ["Ga", 0.4996, 0.3329, 0.0567], ["Ga", 0.6673, 0.6672, 0.0564], ["Ga", 0.8334, 0.9998, 0.0555], ["Ga", 0.6667, 0.1651, 0.0559], ["Ga", 0.8335, 0.4999, 0.0568], ["Ga", 0.0013, 0.8341, 0.0553], ["Ga", 0.9998, 0.3328, 0.0565], ["N", 0.0, 0.5, 0.0693], ["N", 0.1667, 0.8333, 0.0693], ["N", 0.0, 0.0, 0.0693], ["N", 0.1667, 0.3333, 0.0693], ["N", 0.3333, 0.6667, 0.0693], ["N", 0.3333, 0.1667, 0.0693], ["N", 0.5, 0.5, 0.0693], ["N", 0.6667, 0.8333, 0.0693], ["N", 0.5, 0.0, 0.0693], ["N", 0.6667, 0.3333, 0.0693], ["N", 0.8333, 0.6667, 0.0693], ["N", 0.8333, 0.1667, 0.0693], ["Ga", 0.0, 0.5, 0.1112], ["Ga", 0.1667, 0.8333, 0.1112], ["Ga", 0.0, 0.0, 0.1112], ["Ga", 0.1667, 0.3333, 0.1112], ["Ga", 0.3333, 0.6667, 0.1112], ["Ga", 0.3333, 0.1667, 0.1112], ["Ga", 0.5, 0.5, 0.1112], ["Ga", 0.6667, 0.8333, 0.1112], ["Ga", 0.5, 0.0, 0.1112], ["Ga", 0.6667, 0.3333, 0.1112], ["Ga", 0.8333, 0.6667, 0.1112], ["Ga", 0.8333, 0.1667, 0.1112], ["N", 0.1667, 0.6667, 0.1249], ["N", 0.3333, 1.0, 0.1249], ["N", 0.1667, 0.1667, 0.1249], ["N", 0.3333, 0.5, 0.1249], ["N", 0.5, 0.8333, 0.1249], ["N", 0.5, 0.3333, 0.1249], ["N", 0.6667, 0.6667, 0.1249], ["N", 0.8333, 1.0, 0.1249], ["N", 0.6667, 0.1667, 0.1249], ["N", 0.8333, 0.5, 0.1249], ["N", 0.0, 0.8333, 0.1249], ["N", 1.0, 0.3333, 0.1249], ["Ga", 0.1667, 0.6667, 0.1668], ["Ga", 0.3333, 1.0, 0.1668], ["Ga", 0.1667, 0.1667, 0.1668], ["Ga", 0.3333, 0.5, 0.1668], ["Ga", 0.5, 0.8333, 0.1668], ["Ga", 0.5, 0.3333, 0.1668], ["Ga", 0.6667, 0.6667, 0.1668], ["Ga", 0.8333, 1.0, 0.1668], ["Ga", 0.6667, 0.1667, 0.1668], ["Ga", 0.8333, 0.5, 0.1668], ["Ga", 0.0, 0.8333, 0.1668], ["Ga", 1.0, 0.3333, 0.1668], ["N", 0.0, 0.5, 0.1805], ["N", 0.1667, 0.8333, 0.1805], ["N", 0.0, 0.0, 0.1805], ["N", 0.1667, 0.3333, 0.1805], ["N", 0.3333, 0.6667, 0.1805], ["N", 0.3333, 0.1667, 0.1805], ["N", 0.5, 0.5, 0.1805], ["N", 0.6667, 0.8333, 0.1805], ["N", 0.5, 0.0, 0.1805], ["N", 0.6667, 0.3333, 0.1805], ["N", 0.8333, 0.6667, 0.1805], ["N", 0.8333, 0.1667, 0.1805], ["Ga", 0.0, 0.5, 0.2224], ["Ga", 0.1667, 0.8333, 0.2224], ["Ga", 0.0, 0.0, 0.2224], ["Ga", 0.1667, 0.3333, 0.2224], ["Ga", 0.3333, 0.6667, 0.2224], ["Ga", 0.3333, 0.1667, 0.2224], ["Ga", 0.5, 0.5, 0.2224], ["Ga", 0.6667, 0.8333, 0.2224], ["Ga", 0.5, 0.0, 0.2224], ["Ga", 0.6667, 0.3333, 0.2224], ["Ga", 0.8333, 0.6667, 0.2224], ["Ga", 0.8333, 0.1667, 0.2224], ["N", 0.1667, 0.6667, 0.2361], ["N", 0.3333, 1.0, 0.2361], ["N", 0.1667, 0.1667, 0.2361], ["N", 0.3333, 0.5, 0.2361], ["N", 0.5, 0.8333, 0.2361], ["N", 0.5, 0.3333, 0.2361], ["N", 0.6667, 0.6667, 0.2361], ["N", 0.8333, 1.0, 0.2361], ["N", 0.6667, 0.1667, 0.2361], ["N", 0.8333, 0.5, 0.2361], ["N", 0.0, 0.8333, 0.2361], ["N", 1.0, 0.3333, 0.2361], ["H", 0.3333, 1.0, 0.2579], ["H", 0.1667, 0.1667, 0.2579], ["H", 0.3333, 0.5, 0.2579], ["H", 0.5, 0.8333, 0.2579], ["H", 0.6667, 0.6667, 0.2579], ["H", 0.6667, 0.1667, 0.2579], ["H", 0.8333, 0.5, 0.2579], ["H", 0.0, 0.8333, 0.2579], ["H", 1.0, 0.3333, 0.2579], ["O", 0.7539, 0.9835, 0.828], ["La", 0.2355, 0.9898, 0.7109], ["La", 0.8518, 0.9274, 0.711], ["La", 0.438, 0.6737, 0.8719], ["La", 0.9804, 0.5926, 0.6894], ["O", 0.986, 0.8303, 0.6894], ["O", 0.2362, 0.3344, 0.7435], ["O", 0.0658, 0.0314, 0.8347], ["La", 0.2635, 0.0685, 0.8605], ["O", 0.3988, 0.8813, 0.8711], ["O", 0.535, 0.9862, 0.6392], ["Al", 0.1792, 0.1732, 0.6521], ["O", 0.3378, 0.6617, 0.96], ["O", 0.9626, 0.5262, 0.8214], ["La", 0.5032, 0.4325, 0.8162], ["Al", 0.7827, 0.068, 0.795], ["Al", 0.9981, 0.7003, 0.8293], ["O", 0.7239, 0.3491, 0.8537], ["O", 0.1753, 0.8348, 0.8297], ["La", 0.1751, 0.1037, 0.9328], ["O", 0.0086, 0.5701, 0.7442], ["O", 0.5902, 0.6129, 0.853], ["O", 0.3772, 0.1824, 0.9614], ["O", 0.8278, 0.4786, 0.9136], ["O", 0.7193, 0.0489, 0.6896], ["Al", 0.3251, 0.4981, 0.6506], ["O", 0.0692, 0.0427, 0.7371], ["O", 0.6797, 0.8037, 0.9612], ["O", 0.3531, 0.4947, 0.9129], ["O", 0.3583, 0.7134, 0.826], ["O", 0.1759, 0.4223, 0.8036], ["La", 0.05, 0.231, 0.8378], ["O", 0.4216, 0.1914, 0.7357], ["Al", 0.3778, 0.3098, 0.7536], ["O", 0.6473, 0.9873, 0.7695], ["O", 0.8547, 0.3445, 0.6861], ["O", 0.192, 0.8749, 0.7574], ["O", 0.9623, 0.1394, 0.7869], ["La", 0.319, 0.8416, 0.9242], ["O", 0.3358, 0.1739, 0.6404], ["Al", 0.8208, 0.4694, 0.9501], ["O", 0.4985, 0.5168, 0.9627], ["La", 0.4161, 0.7987, 0.678], ["Al", 0.3117, 0.5936, 0.7986], ["Al", 0.1818, 0.7167, 0.747], ["O", 0.2263, 0.7508, 0.7093], ["O", 0.0332, 0.011, 0.6391], ["O", 0.1828, 0.3652, 0.9631], ["O", 0.951, 0.21, 0.7235], ["La", 0.6126, 0.5834, 0.679], ["O", 0.1602, 0.8472, 0.958], ["O", 0.669, 0.3255, 0.9632], ["La", 0.6099, 0.4217, 0.8877], ["La", 0.972, 0.7503, 0.9136], ["O", 0.5523, 0.4493, 0.7453], ["O", 0.6877, 0.8583, 0.6427], ["O", 0.4282, 0.2953, 0.8548], ["Al", 0.8207, 0.3211, 0.65], ["O", 0.5303, 0.3357, 0.6855], ["O", 0.8716, 0.189, 0.9612], ["O", 0.5284, 0.1928, 0.9092], ["O", 0.0505, 0.3492, 0.9148], ["Al", 0.7924, 0.381, 0.819], ["La", 0.8082, 0.5965, 0.7609], ["Al", 0.0173, 0.3463, 0.9504], ["La", 0.0719, 0.9767, 0.7853], ["O", 0.4651, 0.5895, 0.7904], ["O", 0.4783, 0.5022, 0.6373], ["O", 0.3528, 0.2322, 0.788], ["O", 0.1366, 0.8171, 0.642], ["O", 0.9588, 0.481, 0.6391], ["O", 0.1962, 0.4566, 0.8644], ["La", 0.9802, 0.4698, 0.8777], ["La", 0.0354, 0.3709, 0.7668], ["O", 0.9302, 0.9344, 0.9005], ["O", 0.6934, 0.6455, 0.9125], ["O", 0.4629, 0.0265, 0.8211], ["O", 0.8294, 0.1746, 0.637], ["O", 0.6823, 0.4009, 0.7944], ["La", 0.5369, 0.139, 0.7768], ["Al", 0.4859, 0.1958, 0.6619], ["O", 0.8854, 0.2234, 0.8671], ["O", 0.1602, 0.169, 0.6885], ["O", 0.8049, 0.6187, 0.9626], ["O", 0.791, 0.7969, 0.7521], ["Al", 0.9959, 0.8397, 0.6517], ["O", 0.3111, 0.6409, 0.6377], ["La", 0.5569, 0.7503, 0.7548], ["O", 0.2784, 0.6555, 0.7658], ["Al", 0.7932, 0.206, 0.7101], ["O", 0.1841, 0.211, 0.8886], ["O", 0.6917, 0.2523, 0.7328], ["O", 0.6491, 0.2884, 0.6396], ["Al", 0.6645, 0.6464, 0.9484], ["O", 0.7879, 0.2329, 0.8024], ["Al", 0.342, 0.8576, 0.8347], ["La", 0.6488, 0.0857, 0.8598], ["O", 0.5136, 0.0222, 0.9591], ["O", 0.1282, 0.6653, 0.9048], ["O", 0.3805, 0.5604, 0.6846], ["Al", 0.598, 0.343, 0.7202], ["O", 0.9747, 0.474, 0.9632], ["O", 0.6115, 0.7721, 0.7066], ["O", 0.9236, 0.6923, 0.8636], ["O", 0.2052, 0.9575, 0.9042], ["Al", 0.1976, 0.3714, 0.8956], ["Al", 0.5241, 0.1787, 0.946], ["Al", 0.3447, 0.5143, 0.9494], ["O", 0.7647, 0.529, 0.7105], ["Al", 0.113, 0.2062, 0.7215], ["O", 0.1878, 0.3291, 0.6386], ["Al", 0.6981, 0.0168, 0.6525], ["La", 0.8092, 0.8365, 0.8565], ["O", 0.6531, 0.8931, 0.8861], ["La", 0.7949, 0.9876, 0.9274], ["O", 0.4224, 0.0429, 0.6826], ["O", 0.914, 0.7473, 0.803], ["O", 0.981, 0.9957, 0.9598], ["O", 0.837, 0.69, 0.6413]]}, "structure_after_r2scan": {"lattice_angstrom": [[9.567, 5.524, 0.0], [-9.567, 5.524, 0.0], [0.0, 0.0, 46.72]], "sites_fractional": [["Ga", 0.9984, 0.5042, 0.6007], ["Ga", 0.1644, 0.8316, 0.6031], ["Ga", 0.0006, 0.0012, 0.5985], ["Ga", 0.167, 0.3354, 0.598], ["Ga", 0.3309, 0.6676, 0.599], ["Ga", 0.335, 0.1663, 0.5998], ["Ga", 0.4985, 0.5013, 0.599], ["Ga", 0.6676, 0.8322, 0.6031], ["Ga", 0.5042, 0.9965, 0.6008], ["Ga", 0.6619, 0.3286, 0.5994], ["Ga", 0.8302, 0.6656, 0.602], ["Ga", 0.8351, 0.1689, 0.597], ["N", 0.1636, 0.6684, 0.5868], ["N", 0.3347, 0.9978, 0.5884], ["N", 0.1687, 0.1677, 0.5862], ["N", 0.3317, 0.5007, 0.5852], ["N", 0.5018, 0.8302, 0.5865], ["N", 0.499, 0.3333, 0.5865], ["N", 0.667, 0.6685, 0.5872], ["N", 0.8335, 0.9997, 0.5866], ["N", 0.6656, 0.1653, 0.5853], ["N", 0.8277, 0.4989, 0.587], ["N", 0.9989, 0.8327, 0.5869], ["N", 0.0018, 0.3376, 0.5861], ["Ga", 0.166, 0.6673, 0.5452], ["Ga", 0.3333, 0.9987, 0.5458], ["Ga", 0.1672, 0.1668, 0.5445], ["Ga", 0.3335, 0.5007, 0.5442], ["Ga", 0.501, 0.833, 0.5452], ["Ga", 0.5001, 0.3336, 0.5447], ["Ga", 0.6676, 0.668, 0.5455], ["Ga", 0.8326, 0.9988, 0.5448], ["Ga", 0.6656, 0.1662, 0.5443], ["Ga", 0.8325, 0.5004, 0.5453], ["Ga", 0.9999, 0.8324, 0.5454], ["Ga", 0.0006, 0.3348, 0.5445], ["N", 0.0, 0.5, 0.5313], ["N", 0.1667, 0.8333, 0.5313], ["N", 0.0, 0.0, 0.5313], ["N", 0.1667, 0.3333, 0.5313], ["N", 0.3333, 0.6667, 0.5313], ["N", 0.3333, 0.1667, 0.5313], ["N", 0.5, 0.5, 0.5313], ["N", 0.6667, 0.8333, 0.5313], ["N", 0.5, 0.0, 0.5313], ["N", 0.6667, 0.3333, 0.5313], ["N", 0.8333, 0.6667, 0.5313], ["N", 0.8333, 0.1667, 0.5313], ["Ga", 0.0, 0.5, 0.4894], ["Ga", 0.1667, 0.8333, 0.4894], ["Ga", 0.0, 0.0, 0.4894], ["Ga", 0.1667, 0.3333, 0.4894], ["Ga", 0.3333, 0.6667, 0.4894], ["Ga", 0.3333, 0.1667, 0.4894], ["Ga", 0.5, 0.5, 0.4894], ["Ga", 0.6667, 0.8333, 0.4894], ["Ga", 0.5, 0.0, 0.4894], ["Ga", 0.6667, 0.3333, 0.4894], ["Ga", 0.8333, 0.6667, 0.4894], ["Ga", 0.8333, 0.1667, 0.4894], ["N", 0.1667, 0.6667, 0.4757], ["N", 0.3333, 1.0, 0.4757], ["N", 0.1667, 0.1667, 0.4757], ["N", 0.3333, 0.5, 0.4757], ["N", 0.5, 0.8333, 0.4757], ["N", 0.5, 0.3333, 0.4757], ["N", 0.6667, 0.6667, 0.4757], ["N", 0.8333, 1.0, 0.4757], ["N", 0.6667, 0.1667, 0.4757], ["N", 0.8333, 0.5, 0.4757], ["N", 0.0, 0.8333, 0.4757], ["N", 1.0, 0.3333, 0.4757], ["Ga", 0.1667, 0.6667, 0.4338], ["Ga", 0.3333, 1.0, 0.4338], ["Ga", 0.1667, 0.1667, 0.4338], ["Ga", 0.3333, 0.5, 0.4338], ["Ga", 0.5, 0.8333, 0.4338], ["Ga", 0.5, 0.3333, 0.4338], ["Ga", 0.6667, 0.6667, 0.4338], ["Ga", 0.8333, 1.0, 0.4338], ["Ga", 0.6667, 0.1667, 0.4338], ["Ga", 0.8333, 0.5, 0.4338], ["Ga", 0.0, 0.8333, 0.4338], ["Ga", 1.0, 0.3333, 0.4338], ["N", 0.0, 0.5, 0.4201], ["N", 0.1667, 0.8333, 0.4201], ["N", 0.0, 0.0, 0.4201], ["N", 0.1667, 0.3333, 0.4201], ["N", 0.3333, 0.6667, 0.4201], ["N", 0.3333, 0.1667, 0.4201], ["N", 0.5, 0.5, 0.4201], ["N", 0.6667, 0.8333, 0.4201], ["N", 0.5, 0.0, 0.4201], ["N", 0.6667, 0.3333, 0.4201], ["N", 0.8333, 0.6667, 0.4201], ["N", 0.8333, 0.1667, 0.4201], ["Ga", 0.0, 0.5, 0.3782], ["Ga", 0.1667, 0.8333, 0.3782], ["Ga", 0.0, 0.0, 0.3782], ["Ga", 0.1667, 0.3333, 0.3782], ["Ga", 0.3333, 0.6667, 0.3782], ["Ga", 0.3333, 0.1667, 0.3782], ["Ga", 0.5, 0.5, 0.3782], ["Ga", 0.6667, 0.8333, 0.3782], ["Ga", 0.5, 0.0, 0.3782], ["Ga", 0.6667, 0.3333, 0.3782], ["Ga", 0.8333, 0.6667, 0.3782], ["Ga", 0.8333, 0.1667, 0.3782], ["N", 0.1667, 0.6667, 0.3645], ["N", 0.3333, 1.0, 0.3645], ["N", 0.1667, 0.1667, 0.3645], ["N", 0.3333, 0.5, 0.3645], ["N", 0.5, 0.8333, 0.3645], ["N", 0.5, 0.3333, 0.3645], ["N", 0.6667, 0.6667, 0.3645], ["N", 0.8333, 1.0, 0.3645], ["N", 0.6667, 0.1667, 0.3645], ["N", 0.8333, 0.5, 0.3645], ["N", 0.0, 0.8333, 0.3645], ["N", 1.0, 0.3333, 0.3645], ["H", 0.3333, 1.0, 0.3427], ["H", 0.1667, 0.1667, 0.3427], ["H", 0.3333, 0.5, 0.3427], ["H", 0.5, 0.8333, 0.3427], ["H", 0.6667, 0.6667, 0.3427], ["H", 0.6667, 0.1667, 0.3427], ["H", 0.8333, 0.5, 0.3427], ["H", 0.0, 0.8333, 0.3427], ["H", 1.0, 0.3333, 0.3427], ["Ga", 0.002, 0.5013, 0.0028], ["Ga", 0.1658, 0.8361, 0.9966], ["Ga", 0.995, 0.997, 0.9981], ["Ga", 0.1705, 0.3353, 0.0029], ["Ga", 0.3346, 0.6715, 0.9995], ["Ga", 0.3378, 0.1665, 0.001], ["Ga", 0.5006, 0.4997, 0.0027], ["Ga", 0.6675, 0.8317, 0.9998], ["Ga", 0.5011, 0.0019, 0.998], ["Ga", 0.6659, 0.3308, 0.0033], ["Ga", 0.8344, 0.6651, 0.0021], ["Ga", 0.8357, 0.1673, 0.9996], ["N", 0.1679, 0.6703, 0.0132], ["N", 0.3339, 0.9979, 0.0135], ["N", 0.1674, 0.1648, 0.0129], ["N", 0.3359, 0.5042, 0.0148], ["N", 0.5025, 0.8364, 0.0127], ["N", 0.5014, 0.3347, 0.0153], ["N", 0.6682, 0.6662, 0.0147], ["N", 0.8319, 0.9997, 0.0136], ["N", 0.6686, 0.1648, 0.014], ["N", 0.8339, 0.4987, 0.0152], ["N", 0.9996, 0.8334, 0.0132], ["N", 0.0023, 0.3336, 0.0148], ["Ga", 0.1676, 0.6686, 0.0551], ["Ga", 0.3333, 0.9987, 0.0549], ["Ga", 0.1664, 0.1654, 0.0552], ["Ga", 0.3337, 0.5014, 0.0561], ["Ga", 0.5006, 0.8345, 0.0548], ["Ga", 0.4997, 0.3333, 0.0565], ["Ga", 0.6672, 0.6673, 0.0561], ["Ga", 0.8333, 1.0, 0.0551], ["Ga", 0.6666, 0.165, 0.0555], ["Ga", 0.8334, 0.5001, 0.0565], ["Ga", 0.0011, 0.8341, 0.055], ["Ga", 0.9996, 0.3328, 0.0561], ["N", 0.0, 0.5, 0.0693], ["N", 0.1667, 0.8333, 0.0693], ["N", 0.0, 0.0, 0.0693], ["N", 0.1667, 0.3333, 0.0693], ["N", 0.3333, 0.6667, 0.0693], ["N", 0.3333, 0.1667, 0.0693], ["N", 0.5, 0.5, 0.0693], ["N", 0.6667, 0.8333, 0.0693], ["N", 0.5, 0.0, 0.0693], ["N", 0.6667, 0.3333, 0.0693], ["N", 0.8333, 0.6667, 0.0693], ["N", 0.8333, 0.1667, 0.0693], ["Ga", 0.0, 0.5, 0.1112], ["Ga", 0.1667, 0.8333, 0.1112], ["Ga", 0.0, 0.0, 0.1112], ["Ga", 0.1667, 0.3333, 0.1112], ["Ga", 0.3333, 0.6667, 0.1112], ["Ga", 0.3333, 0.1667, 0.1112], ["Ga", 0.5, 0.5, 0.1112], ["Ga", 0.6667, 0.8333, 0.1112], ["Ga", 0.5, 0.0, 0.1112], ["Ga", 0.6667, 0.3333, 0.1112], ["Ga", 0.8333, 0.6667, 0.1112], ["Ga", 0.8333, 0.1667, 0.1112], ["N", 0.1667, 0.6667, 0.1249], ["N", 0.3333, 1.0, 0.1249], ["N", 0.1667, 0.1667, 0.1249], ["N", 0.3333, 0.5, 0.1249], ["N", 0.5, 0.8333, 0.1249], ["N", 0.5, 0.3333, 0.1249], ["N", 0.6667, 0.6667, 0.1249], ["N", 0.8333, 1.0, 0.1249], ["N", 0.6667, 0.1667, 0.1249], ["N", 0.8333, 0.5, 0.1249], ["N", 0.0, 0.8333, 0.1249], ["N", 1.0, 0.3333, 0.1249], ["Ga", 0.1667, 0.6667, 0.1668], ["Ga", 0.3333, 1.0, 0.1668], ["Ga", 0.1667, 0.1667, 0.1668], ["Ga", 0.3333, 0.5, 0.1668], ["Ga", 0.5, 0.8333, 0.1668], ["Ga", 0.5, 0.3333, 0.1668], ["Ga", 0.6667, 0.6667, 0.1668], ["Ga", 0.8333, 1.0, 0.1668], ["Ga", 0.6667, 0.1667, 0.1668], ["Ga", 0.8333, 0.5, 0.1668], ["Ga", 0.0, 0.8333, 0.1668], ["Ga", 1.0, 0.3333, 0.1668], ["N", 0.0, 0.5, 0.1805], ["N", 0.1667, 0.8333, 0.1805], ["N", 0.0, 0.0, 0.1805], ["N", 0.1667, 0.3333, 0.1805], ["N", 0.3333, 0.6667, 0.1805], ["N", 0.3333, 0.1667, 0.1805], ["N", 0.5, 0.5, 0.1805], ["N", 0.6667, 0.8333, 0.1805], ["N", 0.5, 0.0, 0.1805], ["N", 0.6667, 0.3333, 0.1805], ["N", 0.8333, 0.6667, 0.1805], ["N", 0.8333, 0.1667, 0.1805], ["Ga", 0.0, 0.5, 0.2224], ["Ga", 0.1667, 0.8333, 0.2224], ["Ga", 0.0, 0.0, 0.2224], ["Ga", 0.1667, 0.3333, 0.2224], ["Ga", 0.3333, 0.6667, 0.2224], ["Ga", 0.3333, 0.1667, 0.2224], ["Ga", 0.5, 0.5, 0.2224], ["Ga", 0.6667, 0.8333, 0.2224], ["Ga", 0.5, 0.0, 0.2224], ["Ga", 0.6667, 0.3333, 0.2224], ["Ga", 0.8333, 0.6667, 0.2224], ["Ga", 0.8333, 0.1667, 0.2224], ["N", 0.1667, 0.6667, 0.2361], ["N", 0.3333, 1.0, 0.2361], ["N", 0.1667, 0.1667, 0.2361], ["N", 0.3333, 0.5, 0.2361], ["N", 0.5, 0.8333, 0.2361], ["N", 0.5, 0.3333, 0.2361], ["N", 0.6667, 0.6667, 0.2361], ["N", 0.8333, 1.0, 0.2361], ["N", 0.6667, 0.1667, 0.2361], ["N", 0.8333, 0.5, 0.2361], ["N", 0.0, 0.8333, 0.2361], ["N", 1.0, 0.3333, 0.2361], ["H", 0.3333, 1.0, 0.2579], ["H", 0.1667, 0.1667, 0.2579], ["H", 0.3333, 0.5, 0.2579], ["H", 0.5, 0.8333, 0.2579], ["H", 0.6667, 0.6667, 0.2579], ["H", 0.6667, 0.1667, 0.2579], ["H", 0.8333, 0.5, 0.2579], ["H", 0.0, 0.8333, 0.2579], ["H", 1.0, 0.3333, 0.2579], ["O", 0.749, 0.9809, 0.8258], ["La", 0.2351, 0.9963, 0.7105], ["La", 0.8489, 0.9352, 0.712], ["La", 0.4418, 0.679, 0.8711], ["La", 0.9763, 0.5993, 0.6895], ["O", 0.9806, 0.8362, 0.6892], ["O", 0.2344, 0.342, 0.7427], ["O", 0.0702, 0.0363, 0.8343], ["La", 0.2681, 0.0723, 0.8604], ["O", 0.3988, 0.8895, 0.8704], ["O", 0.5354, 0.9837, 0.6389], ["Al", 0.1786, 0.1781, 0.652], ["O", 0.339, 0.6658, 0.9601], ["O", 0.9588, 0.529, 0.8198], ["La", 0.5023, 0.4363, 0.8151], ["Al", 0.7822, 0.073, 0.7936], ["Al", 0.997, 0.7029, 0.8284], ["O", 0.7215, 0.3505, 0.8528], ["O", 0.1737, 0.8362, 0.8291], ["La", 0.1771, 0.1074, 0.9319], ["O", 0.0085, 0.5826, 0.7438], ["O", 0.5925, 0.6176, 0.852], ["O", 0.3732, 0.1867, 0.9625], ["O", 0.8252, 0.4787, 0.9132], ["O", 0.7166, 0.0556, 0.6892], ["Al", 0.3241, 0.5018, 0.6508], ["O", 0.0695, 0.0501, 0.7368], ["O", 0.6783, 0.8051, 0.961], ["O", 0.3519, 0.5022, 0.9125], ["O", 0.3588, 0.7181, 0.8258], ["O", 0.1724, 0.4288, 0.803], ["La", 0.0556, 0.237, 0.837], ["O", 0.4199, 0.1994, 0.7346], ["Al", 0.3753, 0.3165, 0.7529], ["O", 0.6487, 0.9946, 0.7675], ["O", 0.854, 0.3499, 0.6861], ["O", 0.2039, 0.8883, 0.7572], ["O", 0.962, 0.1468, 0.7862], ["La", 0.3175, 0.842, 0.9232], ["O", 0.3355, 0.1799, 0.6402], ["Al", 0.817, 0.4693, 0.9495], ["O", 0.4956, 0.5177, 0.9626], ["La", 0.4163, 0.8051, 0.6785], ["Al", 0.3084, 0.5987, 0.7981], ["Al", 0.1832, 0.7261, 0.7467], ["O", 0.2255, 0.7582, 0.7089], ["O", 0.0337, 0.0162, 0.6387], ["O", 0.1808, 0.3696, 0.963], ["O", 0.9482, 0.2139, 0.723], ["La", 0.6091, 0.5911, 0.68], ["O", 0.1588, 0.8439, 0.9581], ["O", 0.6663, 0.3261, 0.9631], ["La", 0.6094, 0.4283, 0.8864], ["La", 0.9705, 0.751, 0.9131], ["O", 0.5501, 0.4558, 0.7448], ["O", 0.6933, 0.863, 0.6424], ["O", 0.4245, 0.3016, 0.8538], ["Al", 0.8207, 0.324, 0.6502], ["O", 0.5295, 0.3431, 0.6851], ["O", 0.8709, 0.1884, 0.9607], ["O", 0.511, 0.2045, 0.9098], ["O", 0.0486, 0.3531, 0.9143], ["Al", 0.7892, 0.3829, 0.8181], ["La", 0.8066, 0.6012, 0.7611], ["Al", 0.0144, 0.347, 0.9497], ["La", 0.0789, 0.9859, 0.7854], ["O", 0.4593, 0.591, 0.7898], ["O", 0.4783, 0.5086, 0.6374], ["O", 0.347, 0.2351, 0.787], ["O", 0.1333, 0.8214, 0.6419], ["O", 0.9574, 0.4828, 0.6387], ["O", 0.1961, 0.4608, 0.8639], ["La", 0.9778, 0.4717, 0.8765], ["La", 0.0351, 0.3779, 0.7659], ["O", 0.9325, 0.9364, 0.8989], ["O", 0.6913, 0.6501, 0.9125], ["O", 0.4593, 0.0293, 0.82], ["O", 0.8294, 0.1776, 0.6369], ["O", 0.6803, 0.4037, 0.7935], ["La", 0.5331, 0.1414, 0.7759], ["Al", 0.4854, 0.2034, 0.6619], ["O", 0.8873, 0.2255, 0.8659], ["O", 0.1607, 0.1752, 0.6882], ["O", 0.801, 0.6179, 0.9625], ["O", 0.7845, 0.7979, 0.7515], ["Al", 0.9929, 0.8446, 0.6518], ["O", 0.3113, 0.6448, 0.6377], ["La", 0.5528, 0.7552, 0.7549], ["O", 0.2768, 0.6621, 0.7655], ["Al", 0.7904, 0.2112, 0.7101], ["O", 0.1858, 0.2172, 0.8891], ["O", 0.6894, 0.2586, 0.7324], ["O", 0.6477, 0.2887, 0.6394], ["Al", 0.6618, 0.6476, 0.9482], ["O", 0.7795, 0.2313, 0.8025], ["Al", 0.341, 0.8613, 0.8341], ["La", 0.6519, 0.0874, 0.857], ["O", 0.5078, 0.0264, 0.9586], ["O", 0.1267, 0.6657, 0.9045], ["O", 0.3765, 0.5597, 0.685], ["Al", 0.596, 0.3494, 0.7199], ["O", 0.97, 0.4729, 0.9631], ["O", 0.6037, 0.7804, 0.706], ["O", 0.9222, 0.6908, 0.8629], ["O", 0.204, 0.9575, 0.9043], ["Al", 0.1967, 0.3769, 0.8952], ["Al", 0.5172, 0.1836, 0.9461], ["Al", 0.3427, 0.5173, 0.949], ["O", 0.7616, 0.5336, 0.7102], ["Al", 0.1116, 0.2122, 0.7211], ["O", 0.1875, 0.3332, 0.6383], ["Al", 0.6992, 0.0191, 0.6524], ["La", 0.8135, 0.8408, 0.8543], ["O", 0.6535, 0.8975, 0.8854], ["La", 0.7969, 0.9856, 0.9256], ["O", 0.4226, 0.0493, 0.6817], ["O", 0.9136, 0.7551, 0.803], ["O", 0.982, 0.9957, 0.9595], ["O", 0.8365, 0.6931, 0.6412]]}, "definitions": "The barrier for holes is the channel's valence edge less the insulator's, and that for electrons is the insulator's conduction edge less the channel's. By our own rule, the glass's valence edge passes over one filled level for every 20 anions, which in oxides usually puts it 0.2 to 0.7 eV under the highest, and with nitrogen can put it further. Its conduction edge passes over up to as many empty levels that are spread over fewer than ten atoms.", "run_times": ["r²SCAN and HSE06 on the channel's crystal (4 atoms): 11 s on 16 vCPUs (Intel Xeon).", "melt, quench and vibrations of the glass with PET-MAD, 6 runs (105 atoms): 854 to 948 s each on 4 vCPUs (Intel Xeon).", "r²SCAN relaxation of the glass in the DFT code, 6 runs (105 atoms): 147 to 746 s each on 16 vCPUs (AMD EPYC, Intel Xeon).", "levels of the glass in the DFT code, once with HSE06 and twice with dielectric-dependent PBE0, 6 runs (105 atoms): 318 to 396 s each on 16 vCPUs (AMD EPYC, Intel Xeon).", "melt and quench of the insulator on the channel with PET-MAD, 10 runs (287 atoms): 740 to 1,982 s each on 16 vCPUs (AMD EPYC, Intel Xeon).", "r²SCAN relaxation of the stack in the DFT code, 10 runs (377 atoms): 359 to 1,280 s each on 16 vCPUs (AMD EPYC, Intel Xeon)."]}